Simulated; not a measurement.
{"formula": "BaAuBi", "space_group": "P6_3/mmc", "property": "electric field gradients and quadrupole couplings", "method": {"name": "r²SCAN+rVV10", "program": "dft", "known_error": "These runs use's own PAW data, which differ from the ground state's."}, "notes": ["Spin–orbit coupling is left out, which can move the gradients at and beside Au and Bi. In our tests it moved some heavy elements' by next to nothing, and Bi's in Bi₂Se₃ by over half."], "caution": "Some of these results are doubtful; see the notes after them.", "values": {"sites": {"Ba": {"Vzz_1e21_V_per_m2": 0.1, "asymmetry": 0.0, "isotope": "137Ba", "quadrupole_coupling_size_MHz": 0.567, "highest_NQR_line_MHz": 0.283}, "Au": {"Vzz_1e21_V_per_m2": 33.0, "asymmetry": 0.0, "isotope": "197Au", "quadrupole_coupling_size_MHz": 436, "highest_NQR_line_MHz": 218}, "Bi": {"Vzz_1e21_V_per_m2": -62.7, "asymmetry": 0.0, "Vzz_axis": "along c", "isotope": "209Bi", "quadrupole_coupling_size_MHz": 640, "highest_NQR_line_MHz": 107}}}, "structure": {"cell": {"a": 4.906, "c": 9.28}, "sites": [["Ba", "2a", 0, 0, 0], ["Au", "2c", "1/3", "2/3", 0.25], ["Bi", "2d", "1/3", "2/3", 0.75]], "relaxed_in": "r²SCAN+rVV10", "starting_structure": "a calculated one from the Open Quantum Materials Database"}, "ground_state": {"method": "r²SCAN+rVV10", "program": "dft", "energy_above_hull_meV_per_atom": 0, "magnetic_order": "none"}, "notes_on_the_results": {"notes": ["The gradients are for atoms at rest. Vzz is the tensor's principal value of largest size. A coupling is the size of eQVzz/h, for the isotope's tabulated quadrupole moment Q (Stone, IAEA, INDC(NDS)-0833, 2021, and for Bi arXiv:2503.19488).", "By Löwdin's projections in the DFT code, Bi's p orbital along the axis of Vzz holds 1.44 electrons, and the two across it 1.19 each on average. These counts move charge from anions to cations, so they compare only between sites with like neighbours, and to about 0.03 electron. In our tests such counts followed large changes of a gradient, but not always those of about 10%.", "The gradient at Au is less sure than the known error says. Those of linear gold(I) were 11 to 38% too small, and those of square-planar gold(III) up to 1.9 mm/s off, most of all where the measured one is near zero.", "At Ba and Au, a coarser mesh of k-points may change the gradient by up to a quarter, or by 0.04 × 10²¹ V/m² where it is small.", "The remaining notes are on the crystal's structure and ground state.", "Learned potentials relaxed some other structures of this formula and put them higher, and DFT didn't calculate them, so one may still be lower."]}, "run_times": {"this_property": ["r²SCAN+rVV10 single point with electric field gradients (6 atoms, 2,601 k-points): 51 s on 4 vCPUs (Intel Xeon).", "r²SCAN+rVV10 single point with electric field gradients on a coarser k-mesh as a check (6 atoms, 1,183 k-points): 24 s on 4 vCPUs (Intel Xeon).", "r²SCAN+rVV10 single point (6 atoms, 600 k-points): 17 s on 4 vCPUs (AMD EPYC).", "Together these used 6.1 vCPU-minutes."]}}